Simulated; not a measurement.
{"what": "The least recoil energy that knocks H off a surface, as in sputtering and in the ion step of plasma atomic layer etching", "surface": "hydroxylated α-Al₂O₃(0001), with 15.3 bridging OH per nm²", "kick": "It's given to the H atom, along the outward normal.", "series": "Other records change the material, its ending, the modifier, its coverage, the kicked atoms or the angle.", "method": "Born–Oppenheimer molecular dynamics in plane-wave PAW DFT, with r²SCAN in VASP, a cutoff of 400 eV and no dipole correction. It has Γ alone, Gaussian smearing of 0.08 eV, whose free energy it follows, and the PAW files Al, H and O.", "search": "The kicked atoms are given one common velocity, and the rest start still, at 0 K. Velocity Verlet moves them on VASP's forces, with no thermostat and a time step that keeps each move under about 0.1 Å. As bonds stretch, the electrons are solved again from spin-polarised starts, and a lower state is taken. A trial near the threshold then goes back to about where that state became the lower. The energy that it still gains is added to the outward motion of the kicked atoms and their ligands. A trial ends once the leading atom has turned back, or has come clear, with whatever it carries, by 2.5 Å more than the covalent radii's sum and at least 4 Å, or by 0.8 Å less once it's over the whole slab and pulled by under 0.2 eV/Å. One that does neither in 1.6 ps or 700 steps, or that nears the slab's next image, counts as not leaving. One that is clear counts as leaving if it has energy to spare. That is its kinetic energy along the normal, less the binding that remains and the numerical drift of the total energy, of which a hot molecule, or one with atoms that weren't kicked, is charged only its rise's share. The binding comes from the slab and the fragment calculated apart, each neutral and as it stands. Kicks are tried until one that takes it off and one that doesn't lie within 6%. That assumes that a stronger kick never does less, which can fail where the atom runs into others or can take them with it. Where that seemed likely, a weaker kick was tried too.", "limits": "This is one site and one direction, and counts only the first flight. What leaves is taken to be neutral, and the electrons stay in their lowest state that was found. Their total spin is free to change, which a real flight may be too quick for, and would then cost more. There are no vibrations, which would spread the threshold, and no spin–orbit coupling, which would lower it for a heavy open-shell atom. It isn't the ion energy at which sputtering begins, since an ion passes on only part of its energy, and that has to be turned outwards.", "check_against_measurements": "Three thresholds in r²SCAN were checked against electron-beam damage. A threshold's largest part is the energy to free an atom, which was checked by 24 elements' cohesive energies, without zero-point or spin–orbit terms. In r²SCAN those are a mean of 0.36 eV (6%) off, and the differences between elements 0.51 eV (25%), of which 94% have the right sign. The three thresholds meet the marks that were set beforehand, and those differences miss theirs, of 20%. Neither check has a surface of this sort, so it's unchecked.", "slab": "Al₄₉H₂₁O₈₄, over 137 Å². The slab was cut from the bulk crystal, with 4 Al–O₃–Al layers, of which the lowest is held. Each outer Al was replaced by three H. Its back is bare and relaxed. Its lattice is r²SCAN+rVV10's, from our DFT code. Its free atoms were relaxed in r²SCAN in VASP, to a largest force of 0.03 eV/Å.", "threshold_in_r²SCAN": {"eV": 5.18, "between_eV": [5.044, 5.321], "found": "as the middle of those two kicks, to within 2.7%", "the_H_leaves_just_above_it_as": "H", "ratio_to_the_frozen_removal_energy": 1.03}, "the_kicked_atoms": {"about": "In r²SCAN, before the kick. Bonds are judged by distance, up to 1.25 times the covalent radii's sum, but none is counted between a compound's cations, and only one for an H on a non-metal. Bader's charges scatter by about 0.1 e between like atoms.", "kicked_mass_Da": 1.0, "depth_of_the_H_under_the_highest_atom_Å": 0.0, "bonds_to_the_rest_Å": {"H–O": [0.96]}, "Bader_charges_e": {"the_kicked_H": 0.64, "mean_of_the_atoms_that_hold_it": {"O": -1.47}}, "the_slab's_gap_on_these_k_points_eV": 5.17}, "frozen_removal_energy": {"about": "The energy to take the kicked atoms far away with every atom frozen, theirs and the slab's, as single points on the r²SCAN structure. The slab and the free atoms are each neutral, and each the lowest that a few starting spins led to. The other methods start from r²SCAN's electronic states, and only rVV10 has long-range dispersion. Nothing relaxes, so it's more than a desorption energy.", "eV": {"r²SCAN": 5.01, "r²SCAN+rVV10": 5.04, "PBEsol": 5.23, "RPBE": 4.78, "HSE06": 5.06}, "the_methods": "agree that it costs energy", "spread_eV": 0.45, "spread_%_of_r²SCAN's": 9.0, "moments_in_r²SCAN_μB": {"free H": 1, "the slab that is left": 1.0}}, "trials_in_r²SCAN": [{"kick_eV": 5.044, "outcome": "the H turned back", "after_fs": 24, "steps_calculated": 29, "highest_rise_Å": 1.42, "gained_by_changes_of_spin_state_eV": 0.02, "drift_of_the_total_energy_%_of_the_kick": 0.6}, {"kick_eV": 5.321, "outcome": "H leaves", "after_fs": 26, "steps_calculated": 34, "highest_rise_Å": 2.51, "kinetic_energy_along_the_normal_eV": 0.18, "binding_that_remains_eV": 0.02, "spare_eV": 0.13, "gained_by_changes_of_spin_state_eV": 0.02, "drift_of_the_total_energy_%_of_the_kick": 0.6}, {"kick_eV": 7.32, "outcome": "H leaves", "after_fs": 10, "steps_calculated": 30, "highest_rise_Å": 2.39, "kinetic_energy_along_the_normal_eV": 2.27, "binding_that_remains_eV": 0.03, "spare_eV": 2.21, "gained_by_changes_of_spin_state_eV": 0.04, "drift_of_the_total_energy_%_of_the_kick": 0.5}], "the_slowest_flight_that_left": {"about": "In r²SCAN, after the kick of 5.321 eV. The rise, the kinetic energy and the pull are along the normal, for the centre of mass of the kicked atoms with any ligands that hung on them, less any that have broken away. Their moment is that within the PAW spheres, which hold only part of it.", "columns": ["fs", "rise_Å", "kinetic_energy_eV", "the_cell's_potential_energy_eV", "pull_back_eV_per_Å", "moment_μB"], "rows": [[1.87, 0.53, 2.77, 2.55, 5.86, 0.0], [4.96, 1.03, 0.73, 4.48, 1.9, 0.29], [10.49, 1.52, 0.28, 4.91, 0.31, 0.36], [17.9, 2.01, 0.21, 5.02, 0.07, 0.38], [26.05, 2.51, 0.18, 5.06, 0.03, 0.38]], "hardest_pull_eV_per_Å": 6.13, "at_a_rise_of_Å": 0.35, "as_H_comes_clear": {"angle_from_the_normal_deg": 24, "kinetic_energy_of_its_sideways_motion_eV": 0.04, "kinetic_energy_of_the_slab_eV": 0.07, "largest_move_of_an_atom_of_the_slab_Å": 0.19}}, "least_energy_of_a_particle_that_could_give_the_kick": {"about": "By the kinematics of one elastic head-on collision, from the r²SCAN threshold. They hold only for one direct hit from behind the atom, as by an electron that has crossed a thin foil, and aren't thresholds for a plasma's ions.", "an_ion_eV": {"He": 8.06, "Ne": 28.6, "Ar": 54.0, "Kr": 110.0, "Xe": 171.0}, "an_electron_keV": 2.38}, "tests_of_the_method": {"The frozen removal energy in r²SCAN on a shifted 2×2 mesh": {"eV": 5.02, "difference_eV": 0.0, "difference_%": 0.0}}, "structure": {"about": "In Å, with atoms counted from 0.", "cell": [[12.576, 0.0, 0.0], [-6.288, 10.891, 0.0], [0.0, 0.0, 21.5]], "symbols": ["Al", "Al", "Al", "Al", "Al", "Al", "Al", "O", "O", "O", "O", "O", "O", "O", "O", "O", "O", "O", "O", "O", "O", "O", "O", "O", "O", "O", "O", "O", "Al", "Al", "Al", "Al", "Al", "Al", "Al", "Al", "Al", "Al", "Al", "Al", "Al", "Al", "O", "O", "O", "O", "O", "O", "O", "O", "O", "O", "O", "O", "O", "O", "O", "O", "O", "O", "O", "O", "O", "Al", "Al", "Al", "Al", "Al", "Al", "Al", "Al", "Al", "Al", "Al", "Al", "Al", "Al", "O", "O", "O", "O", "O", "O", "O", "O", "O", "O", "O", "O", "O", "O", "O", "O", "O", "O", "O", "O", "O", "Al", "Al", "Al", "Al", "Al", "Al", "Al", "Al", "Al", "Al", "Al", "Al", "Al", "Al", "O", "O", "O", "O", "O", "O", "O", "O", "O", "O", "O", "O", "O", "O", "O", "O", "O", "O", "O", "O", "O", "H", "H", "H", "H", "H", "H", "H", "H", "H", "H", "H", "H", "H", "H", "H", "H", "H", "H", "H", "H", "H"], "positions": [[0.001, 0.0, 2.0], [-0.897, 4.668, 2.0], [-1.796, 9.335, 2.0], [3.594, 3.112, 2.0], [2.696, 7.78, 2.0], [8.085, 1.556, 2.0], [7.187, 6.224, 2.0], [-3.37, 9.925, 2.137], [2.019, 3.702, 2.137], [1.121, 8.369, 2.137], [6.511, 2.146, 2.137], [5.612, 6.814, 2.137], [11.002, 0.59, 2.137], [-2.472, 5.258, 2.137], [3.871, 1.453, 2.137], [2.972, 6.121, 2.137], [2.074, 10.788, 2.137], [7.464, 4.565, 2.137], [6.565, 9.233, 2.137], [-0.621, 3.009, 2.137], [-1.519, 7.677, 2.137], [1.299, 1.069, 2.137], [0.401, 5.737, 2.137], [-0.498, 10.404, 2.137], [4.892, 4.181, 2.137], [3.994, 8.848, 2.137], [9.383, 2.625, 2.137], [-4.091, 7.293, 2.137], [0.899, 2.594, 3.002], [0.001, 7.261, 3.002], [5.39, 1.038, 3.002], [4.492, 5.705, 3.002], [3.594, 10.373, 3.002], [8.984, 4.149, 3.002], [-4.49, 8.817, 3.002], [2.696, 0.519, 3.279], [1.798, 5.187, 3.28], [0.899, 9.855, 3.28], [6.288, 3.631, 3.279], [5.39, 8.298, 3.279], [10.78, 2.075, 3.279], [-2.695, 6.743, 3.28], [0.614, 4.045, 4.276], [-0.284, 8.712, 4.275], [5.105, 2.489, 4.275], [4.207, 7.156, 4.276], [9.596, 0.933, 4.275], [8.698, 5.6, 4.275], [-4.775, 10.268, 4.275], [-0.216, 1.621, 4.278], [-1.114, 6.288, 4.278], [4.276, 0.065, 4.278], [3.377, 4.732, 4.278], [2.479, 9.4, 4.278], [7.868, 3.176, 4.278], [6.97, 7.844, 4.278], [2.298, 2.116, 4.275], [1.399, 6.783, 4.275], [6.789, 0.56, 4.275], [5.891, 5.227, 4.275], [4.992, 9.895, 4.275], [10.382, 3.672, 4.275], [-3.092, 8.339, 4.275], [-6.287, 10.89, 5.152], [-0.897, 4.667, 5.153], [-1.795, 9.334, 5.152], [3.595, 3.11, 5.153], [2.696, 7.777, 5.153], [8.085, 1.555, 5.153], [7.188, 6.222, 5.152], [0.895, 2.594, 5.61], [-0.003, 7.261, 5.61], [5.387, 1.038, 5.61], [4.489, 5.705, 5.61], [3.589, 10.373, 5.611], [8.979, 4.149, 5.61], [-4.494, 8.817, 5.611], [-0.624, 3.233, 6.462], [-1.523, 7.9, 6.462], [3.867, 1.677, 6.462], [2.969, 6.344, 6.462], [8.358, 0.121, 6.462], [7.46, 4.788, 6.462], [6.562, 9.456, 6.462], [1.112, 0.964, 6.464], [0.214, 5.631, 6.465], [-0.684, 10.298, 6.464], [4.705, 4.075, 6.464], [3.807, 8.742, 6.465], [9.196, 2.519, 6.465], [8.298, 7.186, 6.464], [2.202, 3.59, 6.467], [1.304, 8.257, 6.467], [6.693, 2.034, 6.467], [5.795, 6.701, 6.467], [11.184, 0.478, 6.467], [-2.29, 5.145, 6.467], [-3.187, 9.813, 6.467], [2.696, 0.517, 7.391], [1.797, 5.185, 7.391], [0.899, 9.852, 7.391], [6.288, 3.628, 7.391], [5.391, 8.296, 7.391], [10.78, 2.073, 7.391], [-2.694, 6.741, 7.391], [12.553, 0.02, 7.722], [-0.921, 4.688, 7.723], [-1.819, 9.355, 7.722], [3.57, 3.132, 7.723], [2.672, 7.799, 7.723], [8.061, 1.576, 7.723], [7.164, 6.243, 7.722], [2.45, 1.998, 8.612], [1.551, 6.666, 8.612], [6.941, 0.442, 8.612], [6.043, 5.109, 8.612], [5.145, 9.777, 8.612], [-2.041, 3.554, 8.612], [-2.94, 8.222, 8.612], [-4.77, 10.44, 8.569], [0.619, 4.216, 8.57], [-0.279, 8.882, 8.569], [5.11, 2.659, 8.57], [4.212, 7.327, 8.57], [9.602, 1.104, 8.57], [8.704, 5.771, 8.57], [-2.217, 10.878, 8.626], [3.173, 4.655, 8.626], [2.274, 9.322, 8.626], [7.664, 3.099, 8.626], [6.766, 7.766, 8.625], [-0.421, 1.543, 8.625], [-1.319, 6.211, 8.626], [2.84, 1.713, 9.446], [1.94, 6.381, 9.447], [7.329, 0.158, 9.447], [6.432, 4.826, 9.447], [5.534, 9.493, 9.446], [-1.652, 3.269, 9.447], [-2.552, 7.938, 9.447], [0.792, 4.461, 9.482], [-0.107, 9.128, 9.481], [5.283, 2.906, 9.481], [4.384, 7.574, 9.482], [9.774, 1.35, 9.482], [8.876, 6.017, 9.482], [-4.599, 10.686, 9.481], [0.333, 2.161, 8.656], [-0.565, 6.829, 8.657], [4.825, 0.605, 8.656], [3.927, 5.274, 8.656], [3.028, 9.941, 8.656], [8.418, 3.717, 8.656], [7.519, 8.384, 8.656]], "held_atoms": [0, 1, 2, 3, 4, 5, 6, 7, 8, 9, 10, 11, 12, 13, 14, 15, 16, 17, 18, 19, 20, 21, 22, 23, 24, 25, 26, 27, 28, 29, 30, 31, 32, 33, 34], "kicked_atoms": [140], "direction_of_the_kick": [0, 0, 1], "moves_of_over_0.2_Å_by_the_end_of_the_trial_at_5.321_eV": {"H 140": [-0.53, -0.42, 2.51]}}, "run_times": ["r²SCAN relaxation in VASP (154 atoms): 444 s on 32 vCPUs (AMD EPYC).", "single point in VASP (r²SCAN), 6 runs (153 to 154 atoms): 85 to 548 s each on 32 vCPUs (AMD EPYC, Intel Xeon).", "single points of a free atom or molecule in VASP, in several spin states (r²SCAN) (1 atoms): 19 s on 16 vCPUs (Intel Xeon).", "a leg of a r²SCAN trajectory in VASP, 3 runs (154 atoms): 1,880 to 2,635 s each on 32 vCPUs (AMD EPYC).", "single points in VASP (r²SCAN, r²SCAN+rVV10, PBEsol, RPBE), 2 runs (153 to 154 atoms): 183 to 393 s each on 32 vCPUs (AMD EPYC).", "single points of a free atom or molecule in VASP, in several spin states (r²SCAN, r²SCAN+rVV10, PBEsol, RPBE) (1 atoms): 44 s on 16 vCPUs (Intel Xeon).", "r²SCAN single point in VASP, with Bader's charges by critic2 (154 atoms): 160 s on 32 vCPUs (AMD EPYC).", "single points in VASP (r²SCAN, HSE06), 2 runs (153 to 154 atoms): 647 to 1,446 s each on 32 vCPUs (AMD EPYC).", "single points of a free atom or molecule in VASP, in several spin states (r²SCAN, HSE06) (1 atoms): 64 s on 16 vCPUs (AMD EPYC)."]}